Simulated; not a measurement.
{"formula": "Zr3Ir2PtZn3", "space_group": "P-62m", "property": "plasma frequency and Fermi velocity", "method": {"name": "r²SCAN", "program": "The DFT code and BoltzTraP2 26.3.1", "known_error": "In our tests on 28 metals, its plasma frequencies missed the measured ones by 13% in the median and were mostly too high, most of all in the magnets Fe and FeSn, at 1.7 and 2.6 times the measured."}, "notes": ["BoltzTraP2 interpolated the bands from 740 irreducible k-points. The sums over the Fermi surface are at 300 K, without spin–orbit coupling. The plasma frequency is Drude's, unscreened. All electrons are taken to have one mean free path λ, which isn't calculated. Correlations that make electrons heavier are left out."], "values": {"plasma_frequency_eV": 3.86, "rms_fermi_velocity_1e5_m_per_s": 3.67, "resistivity_times_mean_free_path_1e-16_ohm_m2": 13.5, "lowest_plasma_frequency_eV": 3.12, "highest_plasma_frequency_eV": 5.02, "resistivity_times_mean_free_path_along_best_axis_1e-16_ohm_m2": 8.27, "resistivity_times_mean_free_path_along_worst_axis_1e-16_ohm_m2": 19.7}, "structure": {"cell": {"a": 7.172, "c": 3.456}, "sites": [["Zr", "3f", 0.4033, 0, 0], ["Ir", "2d", "1/3", "2/3", 0.5], ["Pt", "1a", 0, 0, 0], ["Zn", "3g", 0.7338, 0, 0.5]], "relaxed_in": "r²SCAN", "starting_structure": "a calculated one from the Open Quantum Materials Database"}, "ground_state": {"method": "r²SCAN", "program": "dft", "energy_above_hull_meV_per_atom": 48, "magnetic_order": "none"}, "notes_on_the_results": {"notes": ["The plasma frequency is 3.12 eV in the ab plane and 5.02 along c, with a root mean square of 3.86. On their own k-mesh, these sums have 0.72 states per eV and atom at the Fermi level.", "The resistivity times λ is 19.7 × 10⁻¹⁶ Ω m² in the ab plane and 8.27 along c, with a harmonic mean of 13.5."]}, "run_times": {"this_property": ["r²SCAN single point with band energies, 2 runs (9 atoms, 396 k-points): 13 s (bands at 64 k-points) and 18 s (bands at 120 k-points) on 4 vCPUs (AMD EPYC).", "r²SCAN single point with band energies, 5 runs (9 atoms, 396 k-points): from 16 s (bands at 294 k-points) to 21 s (bands at 740 k-points) on 16 vCPUs (AMD EPYC), summing to 94 s.", "BoltzTraP2, band interpolation and Boltzmann transport, 4 runs (9 atoms, 7 bands): from 4 s (64 irreducible k-points) to 7 s (740 irreducible k-points) on 4 vCPUs (AMD EPYC), summing to 21 s.", "Together these used 29 vCPU-minutes."]}}